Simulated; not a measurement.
{"formula": "BaAl4S7", "space_group": "Pmn2_1", "property": "surface energy and band edges", "of": {"face": "(1 1 0)", "termination": "Al, with S at 0.13 Å beneath it as cut"}, "method": {"name": "r²SCAN on a slab, with HSE06 for the band edges that are marked so", "program": "dft", "known_error": "In our tests on ten faces, ionisation energies were on average 0.4 eV off in HSE06 and 0.8 in r²SCAN, and up to 1.1 and 1.7 too low (MgO), and seven faces' affinities 0.3 and 0.4 eV off on average, and up to 0.9 and 1.2; the surface energy is untested."}, "notes": ["The band edges are the crystal's own, and leave out the face's states in the gap.", "The cut breaks 6.3 Al–S (2.23 to 2.30 Å) and 4.2 Ba–S (3.40 to 3.80 Å) bonds per nm², for the two new faces together.", "The slab is bare and stoichiometric. A learned potential (PET-OMat) chose its cut and starting positions, from which r²SCAN relaxed it, with its middle held. A reconstruction may have been missed.", "The remaining notes are on the crystal's structure and ground state.", "The gap in r²SCAN is typically 20 to 30% too narrow, by our tests."], "caution": "Some of these results are doubtful; see the notes after them.", "structure": {"cell": {"a": 14.908, "b": 6.253, "c": 5.924}, "sites": [["Ba", "2a", 0, 0.1566, 0], ["Al", "4b", 0.1194, 0.6711, 0.4009], ["Al", "4b", 0.2479, 0.1848, 0.4179], ["S", "2a", 0, 0.856, 0.5152], ["S", "4b", 0.1168, 0.3283, 0.5058], ["S", "4b", 0.1193, 0.6939, 0.0232], ["S", "4b", 0.2511, 0.1672, 0.0286]], "relaxed_in": "r²SCAN", "starting_structure": "a measured one from the Crystallography Open Database", "slab": {"atoms": 72, "thickness_A": 17.3, "surface_cell": {"a": 5.92, "b": 16.17, "gamma": 90.0}}}, "values": {"surface_energy_J_per_m2": 0.64, "ionisation_energy_eV": 6.88, "electron_affinity_eV": 3.3, "ionisation_energy_hse06_eV": 7.3, "electron_affinity_hse06_eV": 3.15, "gap_at_face_eV": 2.86, "filled_surface_states_above_valence_top_eV": 0.72, "tensile_surface_stress_averaged_over_directions_N_per_m": 0.4, "outer_atoms_move_out_from_slab_middle_A": {"Al": -0.45}}, "ground_state": {"method": "r²SCAN", "program": "dft", "energy_above_hull_meV_per_atom": 0, "magnetic_order": "none"}, "notes_on_the_results": {"notes": ["Relaxing forms new Al–S bonds of 2.36 Å in place of severed ones.", "It moves Al atoms by up to 1.7 Å, so the values are of a face that has rearranged, and may no longer end as it was cut.", "Another cut of this face gives 0.65 J/m²."]}, "run_times": {"this_property": ["The learned potential PET-OMat, first guess at the structure, which DFT may not use (24 atoms): 8 s on 4 vCPUs (AMD EPYC).", "The learned potential PET-OMat, screening and relaxations of candidate slabs, 5 runs: from 58 s (at most 128 atoms, 1 face) to 5.2 min (at most 128 atoms, 14 faces) on 16 vCPUs, summing to 15 min.", "r²SCAN single point, 16 runs: from 20 s (48 atoms, 16 k-points) to 2.4 min (72 atoms, 36 k-points, cell with vacuum) on 16 vCPUs (AMD EPYC), summing to 13 min.", "r²SCAN single point, 11 runs: from 16 s (24 atoms, 6 k-points, cell with vacuum) to 45 s (48 atoms, 3 k-points, cell with vacuum) on 4 vCPUs, summing to 6.3 min.", "r²SCAN relaxation in a fixed cell, 12 runs (cell with vacuum): from 20 s (24 atoms, 9 k-points, 5 steps) to 75 s (96 atoms, 6 k-points, 6 steps) on 16 vCPUs, summing to 8.4 min.", "r²SCAN single point with band energies, 6 runs (cell with vacuum): from 81 s (48 atoms, 16 k-points, bands at 29 k-points) to 2.6 min (96 atoms, 8 k-points, bands at 22 k-points) on 16 vCPUs (AMD EPYC), summing to 12 min.", "r²SCAN single point with band energies, 2 runs (24 atoms, bands at 1 k-point): 13 s (12 k-points) and 17 s (18 k-points) on 4 vCPUs (AMD EPYC).", "HSE06 single point with band energies (24 atoms, 12 k-points, bands at 3 k-points): 32 s on 16 vCPUs (AMD EPYC).", "HSE06 single point, 6 runs (cell with vacuum): from 94 s (24 atoms, 6 k-points) to 18 min (48 atoms, 3 k-points) on 16 vCPUs (AMD EPYC), summing to 45 min.", "Together these used 25 vCPU-hours.", "These runs were for 7 cuts of its faces together."]}}